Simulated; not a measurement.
{"formula": "Y2Ni2Ga", "space_group": "Immm", "property": "Bader charges", "method": {"name": "r²SCAN, with Bader's analysis of the density", "program": "our DFT code", "known_error": "In our tests on over 100 crystals, our DFT code's and VASP's mean charges of an element differed by 0.01 e in the median, and by about 0.3 e at most, in perchlorates, where our DFT code's match a calculation with all the electrons."}, "notes": ["A Bader charge is not an oxidation state: in a salt it's usually smaller, and in an alloy it also counts how the atoms share the space.", "Our own script averages the atoms' charges, and gives any maximum of the density on a bond between two like atoms of a non-metal or metalloid to those atoms.", "Electrons between the atoms, as in an electride, count as an atom's unless the density has a maximum there."], "caution": "The crystal's structure or ground state is in some doubt; see the notes after the results.", "values": {"mean_charges_e": {"Y": 1.53, "Ni": -1.11, "Ga": -0.83}, "mean_basin_volumes_Å3": {"Y": 16.0, "Ni": 19.1, "Ga": 21.5}}, "structure": {"cell": {"a": 4.169, "b": 5.328, "c": 8.263}, "sites": [["Y", "4i", 0, 0, 0.2983], ["Ni", "4g", 0, 0.2675, 0], ["Ga", "2b", 0, 0.5, 0.5]], "relaxed_in": "r²SCAN", "starting_structure": "a calculated one from the Materials Project"}, "ground_state": {"method": "r²SCAN", "program": "our DFT code", "energy_above_hull_meV_per_atom": 0, "magnetic_order": "none"}, "notes_on_the_results": {"notes": ["The remaining notes are on the crystal's structure and ground state.", "Learned potentials relaxed some other structures of this formula and put them higher, and DFT didn't calculate them, so one may still be lower."]}, "run_times": {"this_property": ["Our DFT code, r²SCAN single point with Bader charges (5 atoms, 960 k-points): 19 s on 4 vCPUs (AMD EPYC)."]}}